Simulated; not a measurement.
{"formula": "V6FePd", "space_group": "Pm-3", "property": "magnetic ground state among collinear orders", "method": {"name": "r²SCAN", "program": "dft", "known_error": "On metals of V to Ni other than oxides and halides in our tests, it told rightly whether a magnet has a net moment or is an antiferromagnet in 82 of 96, made strong magnets' net moments 14% too large on average, and gave moments to 13 of 22 that have no magnetic order. Its competing phases and elements may have used any of our builds. Put on one zero, their energies agreed within 0.13 meV per atom in nine of ten, but about one magnetic run in fifty ended in another state."}, "notes": ["The moments are spins alone, and a site's is that within a sphere whose radius is about 0.4 of its atom's shortest bond.", "r²SCAN puts the magnetic metals Cr, Fe and Co too low in energy beside many of their compounds, so one that has been made can seem unstable, most of all where that element is among its competing phases.", "Plain r²SCAN's moments in the antiferromagnetic metals that we tested were about right where the measured ones are large, but 1 to 2 μB too high where those are about 2 μB or less. Plain r²SCAN also gives moments, small or large, to many metals that have no magnetic order."], "caution": "Some of these results are doubtful; see the notes after them.", "structure": {"cell": {"a": 4.717}, "sites": [["V", "6f", 0.2436, 0, 0.5], ["Fe", "1a", 0, 0, 0], ["Pd", "1b", 0.5, 0.5, 0.5]], "relaxed_in": "r²SCAN", "starting_structure": "a guess, made by putting other elements into another crystal's structure, and relaxing or resizing it with learned potentials"}, "values": {"magnetic_order": "antiferromagnetic", "kind_of_order_is_decided_in_this_method": true, "net_moment_μB_per_formula_unit": 0.0, "site_moments_μB": {"Fe": [1.96, -1.96]}, "list_of_orders": [{"order": "the ground state's order (spins opposed in all of the Fe–Fe pairs at 4.72 Å)", "energy_meV_per_magnetic_atom": -30}, {"order": "spins opposed in 1/3 of the Fe–Fe pairs at 4.72 Å", "energy_meV_per_magnetic_atom": -0.9}, {"order": "parallel spins on Fe", "energy_meV_per_magnetic_atom": 0}, {"order": "no moments", "energy_meV_per_magnetic_atom": 72}]}, "ground_state": {"method": "r²SCAN", "program": "dft", "energy_above_hull_meV_per_atom": 9}, "notes_on_the_results": {"notes": ["By their coarse meshes of k-points, the list's energies can be several meV off.", "Spins are opposed in all of the Fe–Fe pairs at 4.72 Å and in none at 6.67 Å. The spins form alternating (111) layers, 2.7 Å apart.", "This is the lowest state found from 19 collinear starts. The list's distances and energies, per Fe, are from rougher runs with fewer k-points, on the structure relaxed from parallel spins. With the full k-points, and relaxed only where that promised a gain, this state lies 32 meV per Fe below the state whose large Fe spins are parallel. Relaxing this order promised next to no gain, so its structure is the one to which the parallel start relaxed."]}}